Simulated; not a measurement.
{"subject": "Diffusion of one Ru adatom on Co(0001) with Sn in a quarter of its top layer", "series": ["Adatoms on Co(0001) with Sn in a quarter of its top layer, in which the adatom changes", "Ru adatoms on Co(0001), with a solute in a quarter of its top layer, in which the solute changes"], "substrate": "The cell has Co₆₀Sn₄ and one adatom, in 10.06 × 10.06 Å at 60°, and is 22.0 Å high. It was cut from the hcp crystal (a = 2.516 Å in RPBE, and r²SCAN+rVV10's c/a of 1.626), with close-packed rows along x, and its lowest 32 atoms are held. The added element's arrangement is a chosen model, p(2×2), and wasn't compared with others, such as mixed, clustered or misfitted ones. In RPBE the slab's moments of over 0.3 μB are all parallel. The clean slab was relaxed in each semilocal method, also from one random shake, which found nothing lower by over 0.02 eV. No other reconstruction was tried, whatever the real face does.", "method": {"RPBE": "Plane-wave PAW in the DFT code, with a cutoff of 420 eV (the middle of a smooth one), 3 × 3 k-points centred on Γ, Gaussian smearing of 0.15 eV extrapolated to zero, and a dipole correction. Spin is collinear, with a free moment. Each site and saddle is converged to 0.03 eV/Å on DFT's own forces, and each saddle's DFT curvature along its path is negative or nearly zero, unless a doubt says otherwise. Forces had an SCF tolerance of 1e-6 eV an atom, which is looser than the default. Each energy had the default, and the program's search for lower electronic states. In a magnetic slab that search keeps the order of the slab's moments.", "r²SCAN+rVV10": "Converged in the same way at its own lattice constant (-2.1%), with a cutoff of 510 eV. Its points began at RPBE's, and it had no search of its own for other sites or paths.", "search": "The learned potential PET-OMat-S v1.0.0, corrected to this case's 27 RPBE points, proposed the structures. From 9 unlike places it found 2 sites and traced 1 path between sites, and 5 exchanges with one surface atom, of which DFT followed the lowest if it came within about 0.6 eV of the hops. Every energy here is DFT's, but which sites a saddle joins, and the stability of each point in other directions, rest on that corrected potential.", "left_out": "The energies have no zero-point or thermal part, and no spin–orbit coupling. The cell is neutral, and the surface has no defects but those named."}, "known_errors": ["No measurement on a strained, capped, alloyed or partly covered metal was compared. Against 87 measured barriers on flat faces, mostly of metals, r²SCAN+rVV10's median error is 26% (0.08 eV), more often too high than too low, which misses our mark of 20%. Between cases that share an adatom or a substrate and differ by over 0.1 eV, it has the right order in 169 of 186 pairs, with a mean error of 47% of the mean difference. The measurements have errors too, and those of different laboratories sometimes differ severalfold. On the 67 that all three have, the median errors are 25% in r²SCAN+rVV10, 26% in PBEsol and 19% in RPBE.", "Against 26 measured adsorption energies of metal atoms, nearly all on metals, r²SCAN+rVV10's median error is 26% (0.53 eV; always guessing the measured median gives 15%), and it binds too strongly in 21. That misses our mark of 10%.", "A harder search from other starts, begun on another potential, was made for 24 random cases of this sort. It changed none of 31 barriers by over 0.03 eV, and 2 more had a value in only one of the searches. Rearranged structures are only met by chance, and it met one over 0.1 eV below the usual search's lowest in 1 of those cases. In one its lowest site was 1.6 eV (20%) higher.", "In 15 random cases on flat metals, two more layers with a finer k-mesh and more vacuum changed barriers by a mean of 0.01 eV (2% of their mean size) and at most 0.03 eV, and adsorption energies by a mean of 0.04 eV (1% or less of their mean size) and at most 0.14 eV. In 1 case the larger cell gave no barrier. In one more the two cells' lowest sites were unlike structures, 2.8 eV apart.", "In 11 random cases on flat metals, a wider cell changed barriers by a mean of 0.01 eV (3% of their mean size) and at most 0.07 eV, and adsorption energies by a mean of 0.04 eV (1% of their mean size) and at most 0.11 eV. In one more the two cells' lowest sites were unlike structures, 1.1 eV apart."], "meanings": "An adsorption energy is from the clean slab and the free atom, and is negative where the atom binds. A barrier for hopping is the highest saddle on the lowest route that was found from the adatom's lowest site to a copy of it, less that site's energy. A structure counts as rearranged, and not as a site, if an atom of the slab has left its place, or if the adatom lies over 2 Å below where it would touch the slab from above (by covalent radii). In an exchange the adatom takes a surface atom's place, and that atom becomes the adatom. Its barrier also counts from the lowest site.", "energies_eV": {"barrier for hopping, in the easiest direction": {"RPBE": 0.686, "r²SCAN+rVV10": 0.763}, "barrier for exchange with a surface atom": {"RPBE": 1.28, "r²SCAN+rVV10": 1.343}, "adsorption energy": {"RPBE": -4.251, "r²SCAN+rVV10": -4.992}, "energy after an exchange, from the adatom's lowest site": {"RPBE": -1.025}}, "rates_per_second": {"about": "At 25, 100, 250 and 400 °C, for crossing one copy of that saddle from the site that its barrier counts from, by transition-state theory with no tunnelling or recrossing. Every method takes RPBE's prefactors, which treat the adatom alone, on a held slab, as a quantum harmonic oscillator. The prefactors haven't been checked against measurements, and an error of 0.1 eV in a barrier changes a rate 49-fold at 25 °C and 5.6-fold at 400 °C.", "hopping, in the easiest direction": {"prefactor": "2.0e12, 2.0e12, 2.0e12, 2.0e12 (from vibrations of 2.7, 2.7 and 5.5 THz at the site, and 3.6 and 5.6 THz across the saddle)", "RPBE": "5.0e0, 1.1e3, 4.9e5, 1.4e7", "r²SCAN+rVV10": "2.5e-1, 9.8e1, 8.8e4, 3.8e6"}, "exchange with a surface atom": {"prefactor": "2.0e12, 2.0e12, 2.0e12, 2.0e12 (assumed to be that for hopping in the easiest direction, so these rates may be tenfold off or more)", "RPBE": "4.6e-10, 1.0e-5, 9.2e-1, 5.2e2", "r²SCAN+rVV10": "3.9e-11, 1.4e-6, 2.3e-1, 1.7e2"}}, "routes_in_RPBE": {"barrier for hopping, in the easiest direction": "Routes of this height span the whole plane. On the corrected potential one of them has 2 moves, of 2.9 and 2.9 Å, and advances by (2.5, 4.3) Å.", "barrier for exchange with a surface atom": "On the corrected potential the Sn atom that is pushed out ends 4.5 Å from where the adatom was."}, "sites_and_saddles_in_RPBE": {"lowest site": {"place": "an fcc hollow (above no atom of the second layer)", "nearest_neighbours_A": "3 Co at 2.41, 1 Sn at 2.97, 2 Sn at 2.98", "height_over_the_clean_slab's_outermost_atom_A": 0.98, "most_displaced_atom_of_the_slab": "Sn, by 0.22 Å", "adatom's_Bader_charge_e": -0.24, "adatom's_Hirshfeld_moment_muB_along_the_top_layer's": 1.73, "change_in_the_work_function_eV": -0.16, "atoms_around_the_adatom_A": "Ru 0.00 0.00 0.00; Co 1.31 0.76 -1.88; Co 0.00 -1.52 -1.88; Co -1.31 0.76 -1.88; Sn 2.49 -1.44 -0.76; Sn 0.00 2.88 -0.76; Sn -2.49 -1.44 -0.76; Co 1.28 -0.74 -3.82; Co 0.00 1.47 -3.82; Co -1.28 -0.74 -3.82"}, "saddle of the hop": {"energy_over_the_lowest_site_eV": 0.686, "place": "the site atop an atom", "nearest_neighbours_A": "1 Co at 2.23, 2 Sn at 2.71", "height_over_the_clean_slab's_outermost_atom_A": 1.08, "most_displaced_atom_of_the_slab": "Sn, by 0.31 Å", "adatom's_Bader_charge_e": -0.21, "adatom's_Hirshfeld_moment_muB_along_the_top_layer's": 1.54, "change_in_the_work_function_eV": -0.14, "adatom's_rough_share_of_the_motion_along_the_path": 0.92, "atoms_around_the_adatom_A": "Ru 0.00 0.00 0.00; Co 0.00 -0.01 -2.23; Sn -1.29 2.25 -0.79; Sn 1.30 -2.24 -0.79; Co -2.47 0.05 -1.89; Co -1.19 -2.16 -1.89; Co 1.20 2.16 -1.88; Co 2.48 -0.05 -1.88"}, "saddle of the exchange": {"energy_over_the_lowest_site_eV": 1.28, "nearest_neighbours_A": "2 Co at 2.32, 1 Sn at 2.58, 1 Co at 2.78", "height_over_the_clean_slab's_outermost_atom_A": 0.61, "most_displaced_atom_of_the_slab": "Sn, by 1.72 Å, with its neighbours 1 Ru at 2.58, 2 Co at 2.59 Å", "adatom's_Bader_charge_e": -0.26, "adatom's_Hirshfeld_moment_muB_along_the_top_layer's": 1.58, "change_in_the_work_function_eV": -0.04, "adatom's_rough_share_of_the_motion_along_the_path": 0.57, "atoms_around_the_adatom_A": "Ru 0.00 0.00 0.00; Co 0.28 1.70 -1.55; Co 1.62 -0.61 -1.55; Sn -2.18 -1.27 0.51; Co -2.10 1.24 -1.34; Co 0.03 -2.44 -1.34; Co 0.15 0.08 -3.38; Co 2.77 1.60 -1.47; Co -3.64 -0.65 -1.54; Co -2.38 -2.84 -1.54; Sn 1.47 3.76 -0.49; Sn 4.00 -0.62 -0.50; Co -1.06 3.70 -1.48; Co 2.68 -2.78 -1.48; Co -2.32 0.09 -3.44; Co -1.08 -2.06 -3.44"}, "end of the exchange": {"energy_over_the_lowest_site_eV": -1.025, "nearest_neighbours_A": "4 Co at 2.51, 2 Co at 2.53, 3 Co at 2.55, 1 Sn at 2.72", "height_over_the_clean_slab's_outermost_atom_A": -0.77, "most_displaced_atom_of_the_slab": "Sn, by 2.15 Å, with its neighbours 2 Co at 2.66, 1 Ru at 2.72 Å", "place": "in the place of the atom that it pushed out", "adatom's_Bader_charge_e": -0.4, "adatom's_Hirshfeld_moment_muB_along_the_top_layer's": 0.65, "change_in_the_work_function_eV": 0.06, "atoms_around_the_adatom_A": "Ru 0.00 0.00 0.00; Co -1.25 2.18 -0.07; Co 1.26 -2.17 -0.07; Co 2.51 0.00 -0.07; Co 1.25 2.18 -0.07; Co 0.00 -1.46 -2.07; Co -1.26 0.73 -2.07; Co -2.54 0.02 -0.06; Co -1.25 -2.22 -0.07; Co 1.29 0.74 -2.07; Sn -1.40 -0.81 2.18; Co -2.50 -1.45 -2.05; Co 0.00 2.90 -2.05; Co 2.52 -1.45 -2.05; Co 0.00 0.00 -4.12"}, "other site 1": {"energy_over_the_lowest_site_eV": 0.022, "place": "an hcp hollow (above an atom of the second layer)", "nearest_neighbours_A": "3 Co at 2.42, 3 Sn at 2.97", "height_over_the_clean_slab's_outermost_atom_A": 0.97, "most_displaced_atom_of_the_slab": "Sn, by 0.22 Å", "adatom's_Bader_charge_e": -0.24, "adatom's_Hirshfeld_moment_muB_along_the_top_layer's": 1.73, "change_in_the_work_function_eV": -0.14, "atoms_around_the_adatom_A": "Ru 0.00 0.00 0.00; Co 1.32 -0.77 -1.87; Co 0.00 1.53 -1.87; Co -1.33 -0.77 -1.87; Sn 2.49 1.44 -0.75; Sn 0.00 -2.87 -0.75; Sn -2.49 1.44 -0.75; Co 0.00 0.00 -3.82"}}, "clean_surface": {"work_function_eV": {"RPBE": 4.14, "r²SCAN+rVV10": 4.46}, "largest_Hirshfeld_moment_of_an_atom_muB": {"RPBE": 1.81, "r²SCAN+rVV10": 1.83}}, "free_atom": {"moment_muB": {"RPBE": 4.0, "r²SCAN+rVV10": 4.0}}, "run_times": ["r²SCAN+rVV10 relaxation of a bulk metal in the DFT code (2 atoms): 14 s on 8 vCPUs (AMD EPYC).", "r²SCAN+rVV10 relaxation of a clean slab (64 atoms): 506 s on 16 vCPUs (AMD EPYC).", "RPBE relaxation of a bulk metal in the DFT code (2 atoms): 13 s on 8 vCPUs (AMD EPYC).", "RPBE relaxation of a clean slab, 2 runs (64 atoms): 75 to 269 s each on 16 vCPUs (Intel Xeon).", "search for sites and paths on the learned potential PET-OMat-S v1.0.0 (65 atoms): 111 s on 8 vCPUs (AMD EPYC).", "RPBE single points that steer the search in the DFT code, 8 runs (65 atoms): 45 to 201 s each on 16 vCPUs (AMD EPYC, Intel Xeon).", "search for sites and paths on the learned potential PET-OMat-S v1.0.0, corrected to the DFT points so far, 5 runs (65 atoms): 139 to 329 s each on 8 vCPUs (AMD EPYC, Intel Xeon).", "RPBE points that settle a minimum, and its search for lower states, in the DFT code, 3 runs (65 atoms): 154 to 409 s each on 16 vCPUs (AMD EPYC, Intel Xeon).", "RPBE points that settle a saddle, and its search for lower states, in the DFT code, 2 runs (65 atoms): 357 to 451 s each on 16 vCPUs (AMD EPYC, Intel Xeon).", "RPBE single point of a clean slab, with the search for lower states, in the DFT code (64 atoms): 330 s on 16 vCPUs (AMD EPYC).", "RPBE states of a free atom in the DFT code (1 atoms): 16 s on 8 vCPUs (AMD EPYC).", "RPBE single points for the adatom's vibrations in the DFT code, 2 runs (65 atoms): 244 to 249 s each on 16 vCPUs (AMD EPYC).", "r²SCAN+rVV10 single point of a clean slab, with the search for lower states, in the DFT code (64 atoms): 365 s on 16 vCPUs (AMD EPYC).", "r²SCAN+rVV10 states of a free atom in the DFT code (1 atoms): 43 s on 8 vCPUs (AMD EPYC).", "r²SCAN+rVV10 points that settle a minimum, and its search for lower states, in the DFT code, 2 runs (65 atoms): 382 to 520 s each on 16 vCPUs (AMD EPYC, Intel Xeon).", "r²SCAN+rVV10 points that settle a saddle, and its search for lower states, in the DFT code, 2 runs (65 atoms): 691 to 1,328 s each on 16 vCPUs (AMD EPYC, Intel Xeon)."]}